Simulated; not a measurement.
{"subject": "Diffusion of Te along the Σ5 (210)[001] symmetric tilt boundary of Rh (fcc)", "series": ["Solutes and the host's own atoms diffusing along the Σ5 (210)[001] symmetric tilt boundary of Rh (fcc), in which the moving element changes", "Diffusion of Te along grain boundaries of Rh (fcc), in which the boundary changes", "Diffusion of Te along the Σ5 (210)[001] symmetric tilt boundary of metals, in which the host changes"], "method": "Plane-wave PAW r²SCAN, at a cutoff of 450 eV, with no spin–orbit coupling, zero-point energy, tunnelling or entropy. The periodic cell has 150 sites and one defect, 8.5 Å from its images. Its size is fixed, as are the atoms at its second boundary, 13.1 Å away. The perfect crystal's cell has 108 sites, and meshes that are about as dense. A learned potential proposed the defect's forms and the hops between them, some of several atoms at once, within about 4.5 Å of the boundary. An optimiser of ours then relaxed on r²SCAN's forces the forms that might be lowest, and the forms and saddles of the lowest routes, aiming at 0.03 eV/Å, on 5 k-points and with a Gaussian smearing of 0.25 eV. Those runs had no spin. It passed by those of the host's hops that the potential, corrected by the case's DFT results, put about 0.3 eV or more under their route's top. Hops in which atoms pass from site to site in a ring round the cell were left out. Each relaxed hop was traced from end to end, in steps that move no atom by more than about 1 Å, so a short one may have no points but its ends and its top. No frequencies were calculated. Each energy is a single point on 25 k-points, with a search for lower electronic states, extrapolated from a smearing of 0.15 eV. There the program solves a few k-points and interpolates to the rest, and the search's trials take a coarser mesh. The other methods are such single points on r²SCAN's deciding structures, on 25 k-points, scaled to their own volume of Rh: PBEsol (360 eV, lengths × 0.9943) and RPBE (360 eV, lengths × 1.0142). Lengths, charges and moments are r²SCAN's. A route is a chain of hops that carries Te on without end, at least partly along the named direction, and its migration barrier is its highest point over that defect's lowest form. A guest and its vacancy or extra atom travel together, within about half the cell's width, so routes on which they part are left out. Each activation energy counts from the lowest state in its own cell, so where the boundary binds the mover it can have a higher one than the crystal and still carry more. An activation energy adds the cost of forming that defect from the lowest state of Te in the same cell, with the host's atoms taken from or given to the perfect crystal.", "known_errors": "In random cases without a gap, a second search, twice as hard and on another potential, changed the easiest direction's value by 0.03 eV on average (2% of the mean value), and by over 0.1 eV in 4 of 32, and the other direction's by 0.02 eV on average (1% of the mean value), and by over 0.1 eV in 3 of 32. In tests, mostly of metals' grain boundaries, a new search in a cell of about twice the area changed the easiest direction's value by 0.15 eV on average (8% of the mean value), and by over 0.1 eV in 7 of 12, and the other direction's by 0.13 eV on average (6% of the mean value), and by over 0.1 eV in 3 of 11. One ordered boundary or interface at 0 K isn't a real one, which is more disordered and has many routes.", "lab_check": "This sort missed its lab check, of activation energies in metals. Differences between guests in one metal were off by 0.41 eV, or 148% of their measured size. Differences between metals' self-diffusion were off by 0.50 eV, or 54% of their measured size. Most guests' measurements are of the triple product, which includes segregation, and were compared with the route's top over the guest in the perfect crystal. The median of three of our higher-energy boundaries stood for a polycrystal. Each was taken in its easiest direction, though a real polycrystal needs the harder ones too.", "clean_boundary": {"method": "r²SCAN", "crystal": "fcc", "sigma": 5, "disorientation_deg": 36.87, "energy_J_m2": 1.457, "excess_volume_A": 0.38, "work_of_separation_J_m2": 4.15, "roomiest_hole_radius_A": 2.2, "roomiest_hole_radius_in_the_bulk_A": 1.9, "repeat_in_coincidence_cells": 1, "found_by": "A search of 1,798 trials on interatomic potentials, ranked by the learned PET-MAD, varied the grains' slide, the boundary's number of atoms and its repeat, at the crystal's composition. r²SCAN relaxed the lowest candidates, and this is the lowest of those that ended soundly, or the simplest that ties with it."}, "in_the_perfect_crystal": [{"defect": "Te on a site", "searched": {"PET-MAD": {"starts": 5, "forms": 1}, "r²SCAN": {"forms": 1}}, "forms": [{"form": "A", "Te": {"neighbours_A": {"Rh": [2.73, 2.73, 2.73, 2.73, 2.73, 2.73, 2.73, 2.73, 2.73, 2.73, 2.73, 2.73]}, "next_atom_beyond_those_A": 3.8, "Voronoi_volume_A3": 14.4, "from_the_nearest_Rh_site_A": 0.0, "Bader_charge_e": 0.45}, "over_the_lowest_form_eV": {"r²SCAN": 0.0}}], "lowest_form_over_the_lowest_state_of_Te_here_eV": {"r²SCAN": 0.0, "PBEsol": 0.0, "RPBE": 0.0}}, {"defect": "Te in place of Rh, with one Rh vacancy", "searched": {"PET-MAD": {"starts": 20, "forms": 4, "paths": 9}, "r²SCAN": {"forms": 1, "paths": 2, "further_tops_looked_at": 1}}, "forms": [{"form": "A", "Te": {"neighbours_A": {"Rh": [2.65, 2.65, 2.65, 2.65, 2.74, 2.74, 2.8, 2.8, 2.8, 2.8, 2.85]}, "next_atom_beyond_those_A": 3.68, "Voronoi_volume_A3": 15.7, "from_the_nearest_Rh_site_A": 0.16, "Bader_charge_e": 0.42}, "emptiest_Rh_site_before_it_was_emptied": {"neighbours_A": {"Rh": [2.69, 2.69, 2.69, 2.69, 2.69, 2.69, 2.69, 2.69, 2.69, 2.69, 2.69, 2.69]}, "next_atom_beyond_those_A": 3.8, "Voronoi_volume_A3": 13.7}, "nearest_atom_to_that_site_now_A": 2.53, "Te_to_that_A": 2.53, "over_the_lowest_form_eV": {"r²SCAN": 0.0}}], "lowest_form_over_the_lowest_state_of_Te_here_eV": {"r²SCAN": 1.23, "PBEsol": 1.45, "RPBE": 1.16}, "main_hops": [{"hop": 1, "between_forms": ["A", "A"], "atoms_that_move_A": [["Te", 2.38]], "Te_at_the_top": {"neighbours_A": {"Rh": [2.47, 2.47, 2.47, 2.47]}, "next_atom_beyond_those_A": 2.99, "Voronoi_volume_A3": 17.7, "Bader_charge_e": 0.52}, "top_over_its_two_ends_eV": {"r²SCAN": [0.86, 0.86]}, "top_over_the_lowest_form_eV": {"r²SCAN": 0.86}}, {"hop": 2, "between_forms": ["A", "A"], "atoms_that_move_A": [["Rh", 2.7]], "Rh_at_the_top": {"neighbours_A": {"Te": [2.47], "Rh": [2.49, 2.49, 2.5, 2.93, 2.93, 2.94, 2.94]}, "next_atom_beyond_those_A": 3.52, "Voronoi_volume_A3": 17.6, "Bader_charge_e": -0.02}, "top_over_its_two_ends_eV": {"r²SCAN": [1.9, 1.9]}, "top_over_the_lowest_form_eV": {"r²SCAN": 1.9}}], "lowest_route_in_any_direction": {"hops_in_a_repeat": 4, "repeat_A": 2.69, "highest_hop": 2, "migration_barrier_eV": {"r²SCAN": 1.9, "PBEsol": 2.05, "RPBE": 1.75}}}, {"defect": "Te as an interstitial, or on a site beside an interstitial Rh atom", "not_calculated": "The learned potential put this defect's forms, and any routes that it found, over 1 eV above another's."}], "at_the_boundary": [{"defect": "Te on a site", "searched": {"PET-MAD": {"starts": 27, "forms": 11}, "r²SCAN": {"forms": 3}}, "forms": [{"form": "A", "Te": {"height_A": 1.26, "neighbours_A": {"Rh": [2.43, 2.6, 2.62, 2.62, 2.65, 2.65, 2.71, 2.81, 3.0, 3.0]}, "next_atom_beyond_those_A": 3.64, "Voronoi_volume_A3": 15.3, "from_the_nearest_Rh_site_A": 0.09, "Bader_charge_e": 0.45}, "over_the_lowest_form_eV": {"r²SCAN": 0.0}}, {"form": "B", "Te": {"height_A": 1.18, "neighbours_A": {"Rh": [2.43, 2.61, 2.62, 2.62, 2.65, 2.65, 2.7, 2.87, 2.95, 2.96]}, "next_atom_beyond_those_A": 3.64, "Voronoi_volume_A3": 15.2, "from_the_nearest_Rh_site_A": 0.1, "Bader_charge_e": 0.45}, "over_the_lowest_form_eV": {"r²SCAN": 0.03}}], "lowest_form_over_the_lowest_state_of_Te_here_eV": {"r²SCAN": 0.0, "PBEsol": 0.0, "RPBE": 0.0}}, {"defect": "Te in place of Rh, with one Rh vacancy", "searched": {"PET-MAD": {"starts": 252, "forms": 221, "paths": 473}, "r²SCAN": {"forms": 16, "paths": 14, "further_tops_looked_at": 6}}, "forms": [{"form": "A", "Te": {"height_A": 0.68, "neighbours_A": {"Rh": [2.66, 2.69, 2.69, 2.82, 2.82, 2.84, 2.9, 2.9, 3.07]}, "next_atom_beyond_those_A": 3.55, "Voronoi_volume_A3": 18.9, "from_the_nearest_Rh_site_A": 0.54, "Bader_charge_e": 0.34}, "emptiest_Rh_site_before_it_was_emptied": {"height_A": 1.15, "neighbours_A": {"Rh": [2.37, 2.58, 2.58, 2.6, 2.6, 2.65, 2.65, 2.78, 2.78, 2.85]}, "next_atom_beyond_those_A": 3.63, "Voronoi_volume_A3": 14.3}, "nearest_atom_to_that_site_now_A": 1.83, "Te_to_that_A": 1.83, "over_the_lowest_form_eV": {"r²SCAN": 0.0}}, {"form": "B", "Te": {"height_A": 0.59, "neighbours_A": {"Rh": [2.67, 2.69, 2.69, 2.8, 2.8, 2.86, 2.92, 2.92, 3.07]}, "next_atom_beyond_those_A": 3.54, "Voronoi_volume_A3": 18.9, "from_the_nearest_Rh_site_A": 0.56, "Bader_charge_e": 0.34}, "emptiest_Rh_site_before_it_was_emptied": {"height_A": 1.22, "neighbours_A": {"Rh": [2.37, 2.59, 2.59, 2.6, 2.61, 2.64, 2.64, 2.79, 2.83, 2.83]}, "next_atom_beyond_those_A": 3.64, "Voronoi_volume_A3": 14.4}, "nearest_atom_to_that_site_now_A": 1.81, "Te_to_that_A": 1.81, "over_the_lowest_form_eV": {"r²SCAN": 0.01}}, {"form": "C", "Te": {"height_A": 1.43, "neighbours_A": {"Rh": [2.61, 2.61, 2.65, 2.66, 2.75, 2.75, 3.0, 3.1, 3.1, 3.16, 3.31, 3.38]}, "next_atom_beyond_those_A": 3.74, "Voronoi_volume_A3": 17.4, "from_the_nearest_Rh_site_A": 0.45, "Bader_charge_e": 0.37}, "emptiest_Rh_site_before_it_was_emptied": {"height_A": 1.15, "neighbours_A": {"Rh": [2.37, 2.58, 2.58, 2.6, 2.6, 2.65, 2.65, 2.78, 2.78, 2.85]}, "next_atom_beyond_those_A": 3.63, "Voronoi_volume_A3": 14.3}, "nearest_atom_to_that_site_now_A": 2.15, "Te_to_that_A": 2.27, "over_the_lowest_form_eV": {"r²SCAN": 0.49}}, {"form": "D", "Te": {"height_A": 1.03, "neighbours_A": {"Rh": [2.55, 2.63, 2.63, 2.67, 2.74, 3.01, 3.04, 3.1, 3.18, 3.2]}, "next_atom_beyond_those_A": 3.4, "Voronoi_volume_A3": 18.1, "from_the_nearest_Rh_site_A": 1.14, "Bader_charge_e": 0.37}, "emptiest_Rh_site_before_it_was_emptied": {"height_A": 1.15, "neighbours_A": {"Rh": [2.37, 2.58, 2.58, 2.6, 2.6, 2.65, 2.65, 2.78, 2.78, 2.85]}, "next_atom_beyond_those_A": 3.63, "Voronoi_volume_A3": 14.3}, "nearest_atom_to_that_site_now_A": 1.73, "Te_to_that_A": 1.73, "over_the_lowest_form_eV": {"r²SCAN": 0.55}}, {"form": "E", "Te": {"height_A": 0.04, "neighbours_A": {"Rh": [2.67, 2.69, 2.76, 2.78, 2.84, 2.88, 2.89, 2.91, 2.95, 2.95, 3.01]}, "next_atom_beyond_those_A": 3.66, "Voronoi_volume_A3": 17.5, "from_the_nearest_Rh_site_A": 0.19, "Bader_charge_e": 0.28}, "emptiest_Rh_site_before_it_was_emptied": {"height_A": 1.15, "neighbours_A": {"Rh": [2.37, 2.58, 2.58, 2.6, 2.6, 2.65, 2.65, 2.78, 2.78, 2.85]}, "next_atom_beyond_those_A": 3.63, "Voronoi_volume_A3": 14.3}, "nearest_atom_to_that_site_now_A": 2.14, "Te_to_that_A": 2.62, "over_the_lowest_form_eV": {"r²SCAN": 0.67}}, {"form": "F", "Te": {"height_A": 1.18, "neighbours_A": {"Rh": [2.42, 2.59, 2.61, 2.61, 2.65, 2.65, 2.68, 2.87, 2.95, 2.96]}, "next_atom_beyond_those_A": 3.61, "Voronoi_volume_A3": 15.0, "from_the_nearest_Rh_site_A": 0.11, "Bader_charge_e": 0.46}, "emptiest_Rh_site_before_it_was_emptied": {"height_A": 1.22, "neighbours_A": {"Rh": [2.37, 2.59, 2.59, 2.6, 2.61, 2.64, 2.64, 2.79, 2.83, 2.83]}, "next_atom_beyond_those_A": 3.64, "Voronoi_volume_A3": 14.4}, "nearest_atom_to_that_site_now_A": 2.09, "Te_to_that_A": 5.21, "over_the_lowest_form_eV": {"r²SCAN": 0.74}}, {"form": "G", "Te": {"height_A": 0.24, "neighbours_A": {"Rh": [2.47, 2.51, 2.53, 2.55]}, "next_atom_beyond_those_A": 2.84, "Voronoi_volume_A3": 17.3, "from_the_nearest_Rh_site_A": 0.74, "Bader_charge_e": 0.42}, "emptiest_Rh_site_before_it_was_emptied": {"height_A": 1.15, "neighbours_A": {"Rh": [2.37, 2.58, 2.58, 2.6, 2.6, 2.65, 2.65, 2.78, 2.78, 2.85]}, "next_atom_beyond_those_A": 3.63, "Voronoi_volume_A3": 14.3}, "nearest_atom_to_that_site_now_A": 2.11, "Te_to_that_A": 2.11, "host_atoms_well_off_their_sites": 2, "over_the_lowest_form_eV": {"r²SCAN": 1.14}}, {"form": "H", "Te": {"height_A": 0.04, "neighbours_A": {"Rh": [2.72, 2.73, 2.75, 2.76, 2.79, 2.8, 2.91, 2.92, 3.01, 3.03, 3.05]}, "next_atom_beyond_those_A": 3.83, "Voronoi_volume_A3": 18.4, "from_the_nearest_Rh_site_A": 0.17, "Bader_charge_e": 0.28}, "emptiest_Rh_site_before_it_was_emptied": {"height_A": 1.79, "neighbours_A": {"Rh": [2.6, 2.65, 2.65, 2.71, 2.71, 2.71, 2.73, 2.74, 2.74, 2.77, 2.77]}, "next_atom_beyond_those_A": 3.66, "Voronoi_volume_A3": 15.0}, "nearest_atom_to_that_site_now_A": 2.44, "Te_to_that_A": 2.66, "over_the_lowest_form_eV": {"r²SCAN": 1.16}}], "lowest_form_over_the_lowest_state_of_Te_here_eV": {"r²SCAN": 0.51, "PBEsol": 0.53, "RPBE": 0.45}, "main_hops": [{"hop": 1, "between_forms": ["D", "C"], "atoms_that_move_A": [["Rh", 2.69], ["Rh", 2.59], ["Te", 1.15]], "Te_at_the_top": {"height_A": 1.55, "neighbours_A": {"Rh": [2.63, 2.68, 2.7, 2.75, 2.75, 2.83, 2.88, 2.96, 2.99, 3.28]}, "next_atom_beyond_those_A": 3.4, "Voronoi_volume_A3": 17.9, "Bader_charge_e": 0.35}, "top_over_its_two_ends_eV": {"r²SCAN": [0.96, 1.03]}, "top_over_the_lowest_form_eV": {"r²SCAN": 1.52}}, {"hop": 2, "between_forms": ["F", "B"], "atoms_that_move_A": [["Rh", 2.61], ["Rh", 2.58]], "Rh_at_the_top": {"height_A": 1.1, "neighbours_A": {"Rh": [2.46, 2.46, 2.48, 2.61, 2.65, 2.67, 2.75]}, "next_atom_beyond_those_A": 3.1, "Voronoi_volume_A3": 15.6, "Bader_charge_e": 0.01}, "top_over_its_two_ends_eV": {"r²SCAN": [0.78, 1.52]}, "top_over_the_lowest_form_eV": {"r²SCAN": 1.53}}, {"hop": 3, "between_forms": ["G", "F"], "atoms_that_move_A": [["Te", 2.03], ["Rh", 1.75], ["Rh", 1.4]], "Te_at_the_top": {"height_A": 0.81, "neighbours_A": {"Rh": [2.41, 2.46, 2.47, 2.62, 2.72]}, "next_atom_beyond_those_A": 3.11, "Voronoi_volume_A3": 17.1, "Bader_charge_e": 0.48}, "top_over_its_two_ends_eV": {"r²SCAN": [0.6, 0.99]}, "top_over_the_lowest_form_eV": {"r²SCAN": 1.74}}, {"hop": 4, "between_forms": ["H", "one that isn't listed"], "atoms_that_move_A": [["Rh", 2.73]], "Rh_at_the_top": {"height_A": 1.1, "neighbours_A": {"Rh": [2.45, 2.51, 2.59, 2.77, 2.92, 3.0], "Te": [2.57]}, "next_atom_beyond_those_A": 3.17, "Voronoi_volume_A3": 18.1, "Bader_charge_e": -0.04}, "top_over_the_lowest_form_eV": {"r²SCAN": 1.75}}, {"hop": 5, "between_forms": ["one that isn't listed", "one that isn't listed"], "atoms_that_move_A": [["Rh", 2.9]], "Rh_at_the_top": {"height_A": 0.4, "neighbours_A": {"Rh": [2.52, 2.58, 2.72, 2.86, 2.87, 2.91], "Te": [2.58]}, "next_atom_beyond_those_A": 3.28, "Voronoi_volume_A3": 19.7, "Bader_charge_e": -0.01}, "top_over_the_lowest_form_eV": {"r²SCAN": 1.76}}, {"hop": 6, "between_forms": ["H", "E"], "atoms_that_move_A": [["Rh", 2.46]], "Rh_at_the_top": {"height_A": 1.13, "neighbours_A": {"Te": [2.5], "Rh": [2.54, 2.55, 2.57, 2.58]}, "next_atom_beyond_those_A": 3.16, "Voronoi_volume_A3": 18.4, "Bader_charge_e": -0.05}, "top_over_its_two_ends_eV": {"r²SCAN": [0.68, 1.16]}, "top_over_the_lowest_form_eV": {"r²SCAN": 1.84}}], "lowest_route_along_[001]": {"hops_in_a_repeat": 8, "repeat_A": {"[001]": 3.8, "[1-20]": 0.0}, "highest_hop": 2, "migration_barrier_eV": {"r²SCAN": 1.53, "PBEsol": 1.67, "RPBE": 1.43}}, "lowest_route_along_[1-20]": {"hops_in_a_repeat": 15, "repeat_A": {"[001]": 1.9, "[1-20]": 4.25}, "highest_hop": 6, "migration_barrier_eV": {"r²SCAN": 1.84, "PBEsol": 2.04, "RPBE": 1.69}}}, {"defect": "Te as an interstitial, or on a site beside an interstitial Rh atom", "searched": {"PET-MAD": {"starts": 161, "forms": 62, "paths": 1121}, "r²SCAN": {"forms": 14, "paths": 11, "further_tops_looked_at": 11}}, "forms": [{"form": "A", "Te": {"height_A": 1.26, "neighbours_A": {"Rh": [2.45, 2.62, 2.66, 2.66, 2.66, 2.66, 2.67, 2.67, 3.04, 3.05]}, "next_atom_beyond_those_A": 3.68, "Voronoi_volume_A3": 15.5, "from_the_nearest_Rh_site_A": 0.09, "Bader_charge_e": 0.44}, "Rh_atom_farthest_off_a_site": {"height_A": 0.09, "neighbours_A": {"Rh": [2.37, 2.39, 2.49, 2.5, 2.52, 2.52, 2.55, 2.7, 2.7]}, "next_atom_beyond_those_A": 3.05, "Voronoi_volume_A3": 12.6, "from_the_nearest_Rh_site_A": 2.07}, "Te_to_that_A": 3.84, "host_atoms_well_off_their_sites": 1, "over_the_lowest_form_eV": {"r²SCAN": 0.0}}, {"form": "B", "Te": {"height_A": 1.18, "neighbours_A": {"Rh": [2.45, 2.63, 2.66, 2.66, 2.67, 2.68, 2.68, 2.7, 3.01, 3.02]}, "next_atom_beyond_those_A": 3.69, "Voronoi_volume_A3": 15.5, "from_the_nearest_Rh_site_A": 0.09, "Bader_charge_e": 0.43}, "Rh_atom_farthest_off_a_site": {"height_A": 0.04, "neighbours_A": {"Rh": [2.37, 2.37, 2.5, 2.5, 2.51, 2.51, 2.55, 2.7, 2.7]}, "next_atom_beyond_those_A": 3.15, "Voronoi_volume_A3": 12.6, "from_the_nearest_Rh_site_A": 2.07}, "Te_to_that_A": 3.78, "host_atoms_well_off_their_sites": 1, "over_the_lowest_form_eV": {"r²SCAN": 0.06}}, {"form": "C", "Te": {"height_A": 1.25, "neighbours_A": {"Rh": [2.45, 2.64, 2.64, 2.65, 2.65, 2.66, 2.7, 2.81, 2.91, 3.01]}, "next_atom_beyond_those_A": 3.66, "Voronoi_volume_A3": 15.4, "from_the_nearest_Rh_site_A": 0.07, "Bader_charge_e": 0.44}, "Rh_atom_farthest_off_a_site": {"height_A": 0.07, "neighbours_A": {"Rh": [2.37, 2.39, 2.47, 2.48, 2.5, 2.51, 2.57, 2.63, 2.69]}, "next_atom_beyond_those_A": 3.1, "Voronoi_volume_A3": 12.4, "from_the_nearest_Rh_site_A": 2.08}, "Te_to_that_A": 5.38, "host_atoms_well_off_their_sites": 1, "over_the_lowest_form_eV": {"r²SCAN": 0.09}}, {"form": "D", "Te": {"height_A": 1.15, "neighbours_A": {"Rh": [2.49, 2.5, 2.52, 2.57, 2.58, 2.69, 2.73, 2.79, 3.05]}, "next_atom_beyond_those_A": 3.17, "Voronoi_volume_A3": 14.9, "from_the_nearest_Rh_site_A": 0.3, "Bader_charge_e": 0.49}, "Rh_atom_farthest_off_a_site": {"height_A": 0.07, "neighbours_A": {"Rh": [2.35, 2.43, 2.51, 2.54, 2.55, 2.6, 2.74, 2.76], "Te": [2.52]}, "next_atom_beyond_those_A": 3.0, "Voronoi_volume_A3": 12.9, "from_the_nearest_Rh_site_A": 2.0}, "Te_to_that_A": 2.52, "host_atoms_well_off_their_sites": 1, "over_the_lowest_form_eV": {"r²SCAN": 0.33}}, {"form": "E", "Te": {"height_A": 0.04, "neighbours_A": {"Rh": [2.69, 2.7, 2.71, 2.72, 2.72, 2.9, 2.94, 2.94, 3.01, 3.04, 3.09, 3.21, 3.21]}, "next_atom_beyond_those_A": 3.6, "Voronoi_volume_A3": 17.1, "from_the_nearest_Rh_site_A": 0.23, "Bader_charge_e": 0.36}, "Rh_atom_farthest_off_a_site": {"height_A": 0.06, "neighbours_A": {"Rh": [2.38, 2.39, 2.49, 2.51, 2.55, 2.56, 2.63, 2.72], "Te": [2.71]}, "next_atom_beyond_those_A": 3.18, "Voronoi_volume_A3": 13.0, "from_the_nearest_Rh_site_A": 2.04}, "Te_to_that_A": 2.71, "host_atoms_well_off_their_sites": 1, "over_the_lowest_form_eV": {"r²SCAN": 0.58}}, {"form": "F", "Te": {"height_A": 0.06, "neighbours_A": {"Rh": [2.48, 2.49, 2.55, 2.56, 2.61]}, "next_atom_beyond_those_A": 3.07, "Voronoi_volume_A3": 17.4, "from_the_nearest_Rh_site_A": 1.58, "Bader_charge_e": 0.49}, "Rh_atom_farthest_off_a_site": {"height_A": 0.05, "neighbours_A": {"Rh": [2.34, 2.34, 2.51, 2.54, 2.55, 2.55, 2.56, 2.68, 2.69]}, "next_atom_beyond_those_A": 3.24, "Voronoi_volume_A3": 13.0, "from_the_nearest_Rh_site_A": 2.03}, "Te_to_that_A": 3.8, "host_atoms_well_off_their_sites": 2, "over_the_lowest_form_eV": {"r²SCAN": 0.61}}, {"form": "G", "Te": {"height_A": 0.07, "neighbours_A": {"Rh": [2.39, 2.39, 2.53, 2.53, 2.55, 2.55, 2.58, 2.78, 2.78]}, "next_atom_beyond_those_A": 3.16, "Voronoi_volume_A3": 13.1, "from_the_nearest_Rh_site_A": 2.07, "Bader_charge_e": 0.55}, "over_the_lowest_form_eV": {"r²SCAN": 0.63}}], "lowest_form_over_the_lowest_state_of_Te_here_eV": {"r²SCAN": 1.14, "PBEsol": 1.2, "RPBE": 1.02}, "main_hops": [{"hop": 1, "between_forms": ["one that isn't listed", "one that isn't listed"], "atoms_that_move_A": [["Rh", 1.71], ["Te", 1.36], ["Rh", 1.27]], "Te_at_the_top": {"height_A": 1.1, "neighbours_A": {"Rh": [2.49, 2.51, 2.52, 2.53, 2.64, 2.72, 2.79, 2.95, 3.01]}, "next_atom_beyond_those_A": 3.24, "Voronoi_volume_A3": 15.4, "Bader_charge_e": 0.5}, "top_over_the_lowest_form_eV": {"r²SCAN": 1.01}}, {"hop": 2, "between_forms": ["one that isn't listed", "one that isn't listed"], "atoms_that_move_A": [["Rh", 2.11], ["Rh", 2.11]], "Rh_at_the_top": {"height_A": 0.12, "neighbours_A": {"Rh": [2.44, 2.47, 2.53, 2.53, 2.6, 2.68, 2.72, 2.9], "Te": [2.61]}, "next_atom_beyond_those_A": 3.11, "Voronoi_volume_A3": 14.0, "Bader_charge_e": -0.06}, "top_over_the_lowest_form_eV": {"r²SCAN": 1.04}}, {"hop": 3, "between_forms": ["G", "one that isn't listed"], "atoms_that_move_A": [["Rh", 2.11], ["Te", 2.1]], "Te_at_the_top": {"height_A": 0.39, "neighbours_A": {"Rh": [2.4, 2.5, 2.52, 2.56, 2.58, 2.65, 2.7, 2.79, 2.9]}, "next_atom_beyond_those_A": 3.25, "Voronoi_volume_A3": 14.3, "Bader_charge_e": 0.52}, "top_over_the_lowest_form_eV": {"r²SCAN": 1.05}}, {"hop": 4, "between_forms": ["F", "D"], "atoms_that_move_A": [["Rh", 2.52], ["Rh", 2.05], ["Te", 1.47]], "Te_at_the_top": {"height_A": 1.01, "neighbours_A": {"Rh": [2.49, 2.51, 2.53, 2.53, 2.63, 2.71, 2.79, 2.95, 3.06]}, "next_atom_beyond_those_A": 3.23, "Voronoi_volume_A3": 15.4, "Bader_charge_e": 0.5}, "top_over_its_two_ends_eV": {"r²SCAN": [0.47, 0.75]}, "top_over_the_lowest_form_eV": {"r²SCAN": 1.08}}, {"hop": 5, "between_forms": ["E", "G"], "atoms_that_move_A": [["Rh", 2.4], ["Te", 2.36]], "Te_at_the_top": {"height_A": 0.09, "neighbours_A": {"Rh": [2.45, 2.46, 2.46, 2.52, 2.54, 2.81, 2.81, 2.85, 2.93]}, "next_atom_beyond_those_A": 3.39, "Voronoi_volume_A3": 15.1, "Bader_charge_e": 0.56}, "top_over_its_two_ends_eV": {"r²SCAN": [1.19, 1.14]}, "top_over_the_lowest_form_eV": {"r²SCAN": 1.77}}], "lowest_route_along_[001]": {"hops_in_a_repeat": 11, "repeat_A": {"[001]": 3.8, "[1-20]": 0.0}, "highest_hop": 4, "migration_barrier_eV": {"r²SCAN": 1.08, "PBEsol": 1.13, "RPBE": 0.97}}, "lowest_route_along_[1-20]": {"hops_in_a_repeat": 2, "repeat_A": {"[001]": 1.9, "[1-20]": 4.25}, "highest_hop": 5, "migration_barrier_eV": {"r²SCAN": 1.77, "PBEsol": 1.87, "RPBE": 1.59}}}], "result": {"in the perfect crystal": {"carried_in_r²SCAN_by": "Te in place of Rh, with one Rh vacancy", "activation_energy_eV": {"r²SCAN": 3.14, "PBEsol": 3.51, "RPBE": 2.91}}, "along [001]": {"carried_in_r²SCAN_by": "Te in place of Rh, with one Rh vacancy", "activation_energy_eV": {"r²SCAN": 2.04, "PBEsol": 2.19, "RPBE": 1.87}}, "along [1-20]": {"carried_in_r²SCAN_by": "Te in place of Rh, with one Rh vacancy", "activation_energy_eV": {"r²SCAN": 2.35, "PBEsol": 2.56, "RPBE": 2.13}}, "segregation_energy_eV_negative_if_bound": {"r²SCAN": -1.11, "PBEsol": -1.13, "RPBE": -1.03}, "easiest_top_over_the_lowest_state_in_the_perfect_crystal_eV": {"r²SCAN": 0.92, "PBEsol": 1.06, "RPBE": 0.84}, "easiest_direction_less_the_perfect_crystal_eV": {"r²SCAN": -1.1, "PBEsol": -1.31, "RPBE": -1.04}, "agreement": "The methods agree on the sign. In r²SCAN, PBEsol and RPBE the activation energy is lower along the boundary. They span 0.27 eV, or 21% of the largest.", "with_the_segregation_energy_counted": {"about": "That difference plus the segregation energy is the change in the activation energy of the flux of Te, while it's dilute and in equilibrium with the perfect crystal. A strongly bound one soon fills its sites, and then gains less.", "easiest_direction_less_the_perfect_crystal_eV": {"r²SCAN": -2.22, "PBEsol": -2.44, "RPBE": -2.07}, "agreement": "The methods agree on the sign. In r²SCAN, PBEsol and RPBE that flux has a lower activation energy along the boundary. They span 0.37 eV, or 15% of the largest."}, "log10_rates": {"about": "The common logarithm of (kT/h) exp(−E/kT), per second, with that activation energy as E. The prefactor is assumed, and entropies and correlation are left out, so it may be off by a few powers of ten.", "at_100_C": {"easiest direction": {"r²SCAN": -14.7, "PBEsol": -16.7, "RPBE": -12.4, "spread": 4.3}, "perfect crystal": {"r²SCAN": -29.5, "PBEsol": -34.5, "RPBE": -26.4, "spread": 8.1}}, "at_400_C": {"easiest direction": {"r²SCAN": -2.1, "PBEsol": -3.2, "RPBE": -0.9, "spread": 2.3}, "perfect crystal": {"r²SCAN": -10.4, "PBEsol": -13.1, "RPBE": -8.6, "spread": 4.5}}}}, "structures": {"of": "Te in place of Rh, with one Rh vacancy, at the boundary, relaxed in r²SCAN", "cell_A": [[9.5016, -4.2492, 0.0], [0.0, 8.4984, 0.0], [0.0, 0.0, 26.248]], "boundary_at_z_A": 13.12, "symbols": "Rh Rh Rh Rh Rh Rh Rh Rh Rh Rh Rh Rh Rh Rh Rh Rh Rh Rh Rh Rh Rh Rh Rh Rh Rh Rh Rh Rh Rh Rh Rh Rh Rh Rh Rh Rh Rh Rh Rh Rh Rh Rh Rh Rh Rh Rh Rh Rh Rh Rh Rh Rh Rh Rh Rh Rh Rh Rh Rh Rh Rh Rh Rh Rh Rh Rh Rh Rh Rh Rh Rh Rh Rh Rh Rh Rh Rh Rh Rh Rh Rh Rh Rh Rh Rh Rh Rh Rh Rh Rh Rh Rh Rh Rh Rh Rh Rh Rh Rh Rh Rh Rh Rh Rh Rh Rh Rh Rh Rh Rh Rh Rh Rh Rh Rh Rh Rh Rh Rh Rh Rh Rh Rh Rh Rh Rh Rh Rh Rh Rh Rh Rh Rh Rh Rh Rh Rh Rh Rh Rh Rh Rh Rh Rh Rh Rh Rh Rh Te", "lowest_form_A": [[0.95, 2.61, 1.15], [2.85, 0.88, 1.79], [2.85, 0.83, 24.38], [0.95, 2.54, 25.02], [0.95, 0.02, 26.21], [4.75, 2.61, 1.15], [6.65, 0.88, 1.79], [6.65, 0.83, 24.38], [4.75, 2.54, 25.02], [4.75, 0.02, 26.21], [2.85, 6.86, 1.15], [4.75, 5.13, 1.79], [4.75, 5.08, 24.38], [2.85, 6.79, 25.02], [2.85, 4.27, 26.21], [8.55, 2.61, 1.15], [10.45, 0.88, 1.79], [10.45, 0.83, 24.38], [8.55, 2.54, 25.02], [8.55, 0.02, 26.21], [6.65, 6.86, 1.15], [8.55, 5.13, 1.79], [8.55, 5.08, 24.38], [6.65, 6.79, 25.02], [6.65, 4.27, 26.21], [-0.95, 3.43, 2.7], [0.95, 1.71, 3.58], [2.85, 0.03, 4.38], [-0.95, 2.57, 5.26], [0.95, 0.88, 6.14], [0.95, 3.43, 6.94], [2.85, 1.74, 7.82], [0.95, 0.05, 8.69], [0.95, 2.6, 9.51], [2.82, 0.88, 10.4], [-0.96, 3.43, 11.28], [0.95, 4.28, 13.14], [-0.96, 3.38, 14.93], [2.8, 0.85, 15.75], [0.95, 2.54, 16.62], [-0.95, 4.23, 17.49], [2.84, 1.69, 18.34], [0.95, 3.38, 19.22], [0.95, 0.83, 20.02], [-0.95, 2.52, 20.91], [0.95, 4.21, 21.76], [0.95, 1.65, 22.58], [-0.95, 3.38, 23.46], [2.85, 3.43, 2.7], [4.75, 1.71, 3.58], [6.65, 0.03, 4.39], [2.85, 2.57, 5.26], [4.75, 0.88, 6.13], [4.76, 3.44, 6.93], [6.65, 1.74, 7.8], [4.75, 0.04, 8.67], [4.75, 2.6, 9.48], [6.65, 0.88, 10.35], [2.86, 3.43, 11.28], [4.77, 1.71, 11.91], [4.77, 4.24, 13.09], [4.74, 1.66, 14.28], [2.86, 3.38, 14.93], [6.65, 0.83, 15.82], [4.76, 2.54, 16.7], [2.85, 4.23, 17.49], [6.65, 1.69, 18.37], [4.76, 3.39, 19.23], [4.75, 0.83, 20.03], [2.85, 2.52, 20.91], [4.75, 4.22, 21.78], [4.75, 1.66, 22.58], [2.85, 3.38, 23.47], [0.95, 7.68, 2.7], [2.85, 5.96, 3.58], [4.75, 4.28, 4.39], [0.95, 6.82, 5.26], [2.85, 5.12, 6.14], [2.85, 7.69, 6.92], [4.75, 5.99, 7.8], [2.85, 4.28, 8.68], [2.85, 6.85, 9.47], [4.75, 5.13, 10.35], [0.95, 7.64, 11.24], [2.87, 5.96, 11.91], [2.89, 8.47, 13.11], [2.86, 5.9, 14.27], [0.95, 7.64, 14.93], [4.75, 5.08, 15.82], [2.85, 6.81, 16.69], [0.95, 8.5, 17.47], [4.75, 5.94, 18.37], [2.85, 7.64, 19.24], [2.85, 5.07, 20.03], [0.95, 6.77, 20.91], [2.85, 8.47, 21.78], [2.85, 5.9, 22.58], [0.95, 7.63, 23.47], [6.65, 3.43, 2.7], [8.55, 1.71, 3.58], [10.45, 0.02, 4.4], [6.65, 2.57, 5.25], [8.55, 0.88, 6.14], [8.55, 3.44, 6.92], [10.45, 1.74, 7.81], [8.55, 0.03, 8.68], [8.56, 2.6, 9.47], [10.45, 0.86, 10.36], [6.64, 3.43, 11.25], [8.53, 1.71, 11.91], [8.51, 4.22, 13.11], [8.54, 1.65, 14.27], [6.65, 3.39, 14.92], [10.45, 0.82, 15.8], [8.55, 2.56, 16.69], [6.66, 4.24, 17.5], [10.45, 1.69, 18.36], [8.56, 3.39, 19.24], [8.55, 0.82, 20.03], [6.65, 2.52, 20.92], [8.55, 4.22, 21.78], [8.55, 1.65, 22.58], [6.65, 3.38, 23.47], [4.75, 7.68, 2.7], [6.65, 5.96, 3.58], [8.55, 4.28, 4.38], [4.75, 6.82, 5.25], [6.65, 5.13, 6.13], [6.64, 7.69, 6.93], [8.56, 5.99, 7.82], [6.65, 4.29, 8.67], [6.65, 6.85, 9.48], [8.57, 5.13, 10.4], [4.76, 7.68, 11.25], [6.64, 5.96, 11.91], [6.63, 8.49, 13.09], [6.66, 5.91, 14.28], [4.75, 7.64, 14.92], [8.6, 5.1, 15.76], [6.64, 6.79, 16.7], [4.74, 8.49, 17.5], [8.56, 5.94, 18.34], [6.64, 7.64, 19.23], [6.66, 5.08, 20.03], [4.75, 6.77, 20.92], [6.65, 8.47, 21.78], [6.65, 5.9, 22.58], [4.75, 7.63, 23.47], [0.95, 1.71, 12.45]], "top_of_the_easiest_route_A": [[0.95, 2.61, 1.15], [2.85, 0.88, 1.79], [2.85, 0.83, 24.38], [0.95, 2.54, 25.02], [0.95, 0.02, 26.21], [4.75, 2.61, 1.15], [6.65, 0.88, 1.79], [6.65, 0.83, 24.38], [4.75, 2.54, 25.02], [4.75, 0.02, 26.21], [2.85, 6.86, 1.15], [4.75, 5.13, 1.79], [4.75, 5.08, 24.38], [2.85, 6.79, 25.02], [2.85, 4.27, 26.21], [8.55, 2.61, 1.15], [10.45, 0.88, 1.79], [10.45, 0.83, 24.38], [8.55, 2.54, 25.02], [8.55, 0.02, 26.21], [6.65, 6.86, 1.15], [8.55, 5.13, 1.79], [8.55, 5.08, 24.38], [6.65, 6.79, 25.02], [6.65, 4.27, 26.21], [-0.95, 3.44, 2.69], [0.94, 1.71, 3.58], [2.83, 0.03, 4.4], [-0.96, 2.58, 5.25], [0.93, 0.89, 6.14], [0.94, 3.43, 6.95], [2.84, 1.75, 7.8], [0.92, 0.04, 8.74], [0.94, 2.54, 9.57], [2.94, 0.94, 10.32], [-1.0, 3.44, 11.23], [0.9, 0.27, 11.52], [0.93, 4.24, 13.03], [-0.95, 3.38, 14.89], [2.87, 0.83, 15.8], [0.98, 2.55, 16.66], [-0.91, 4.23, 17.48], [2.86, 1.68, 18.36], [0.97, 3.38, 19.23], [0.97, 0.82, 20.02], [-0.94, 2.52, 20.91], [0.96, 4.21, 21.77], [0.96, 1.65, 22.58], [-0.94, 3.38, 23.47], [2.85, 3.44, 2.69], [4.74, 1.71, 3.58], [6.64, 0.03, 4.39], [2.84, 2.58, 5.26], [4.74, 0.88, 6.14], [4.74, 3.44, 6.92], [6.64, 1.75, 7.79], [4.73, 0.04, 8.67], [4.75, 2.63, 9.46], [6.64, 0.9, 10.37], [2.86, 3.51, 11.28], [4.76, 1.77, 11.91], [4.83, 4.2, 13.12], [4.83, 1.66, 14.3], [2.89, 3.38, 14.86], [6.69, 0.83, 15.84], [4.76, 2.54, 16.71], [2.87, 4.23, 17.48], [6.68, 1.69, 18.37], [4.77, 3.38, 19.24], [4.77, 0.82, 20.03], [2.87, 2.52, 20.91], [4.76, 4.22, 21.78], [4.76, 1.65, 22.58], [2.85, 3.38, 23.47], [0.94, 7.68, 2.7], [2.84, 5.96, 3.58], [4.74, 4.28, 4.38], [0.94, 6.83, 5.27], [2.83, 5.13, 6.15], [2.82, 7.69, 6.97], [4.7, 6.0, 7.82], [2.84, 4.28, 8.7], [2.8, 6.85, 9.58], [4.69, 5.15, 10.42], [1.83, 6.54, 12.02], [3.06, 8.53, 13.18], [2.99, 5.89, 14.1], [1.0, 7.6, 14.82], [4.76, 5.07, 15.81], [2.87, 6.78, 16.62], [0.98, 8.48, 17.46], [4.76, 5.93, 18.36], [2.87, 7.62, 19.21], [2.87, 5.07, 20.02], [0.96, 6.77, 20.9], [2.86, 8.46, 21.77], [2.86, 5.9, 22.58], [0.96, 7.62, 23.46], [6.65, 3.44, 2.7], [8.55, 1.71, 3.58], [10.44, 0.03, 4.4], [6.64, 2.58, 5.24], [8.54, 0.88, 6.14], [8.53, 3.45, 6.93], [10.43, 1.75, 7.81], [8.52, 0.03, 8.67], [8.52, 2.61, 9.46], [10.42, 0.79, 10.27], [6.65, 3.44, 11.25], [8.64, 1.77, 11.86], [8.35, 4.19, 13.16], [8.53, 1.66, 14.25], [6.66, 3.38, 14.99], [10.5, 0.82, 15.74], [8.6, 2.55, 16.69], [6.68, 4.23, 17.52], [10.48, 1.68, 18.34], [8.57, 3.38, 19.24], [8.57, 0.82, 20.02], [6.67, 2.52, 20.92], [8.56, 4.22, 21.78], [8.56, 1.65, 22.58], [6.66, 3.38, 23.47], [4.74, 7.68, 2.7], [6.64, 5.97, 3.58], [8.54, 4.28, 4.38], [4.72, 6.83, 5.26], [6.62, 5.14, 6.12], [6.62, 7.69, 6.92], [8.53, 6.0, 7.79], [6.61, 4.3, 8.64], [6.59, 6.87, 9.46], [8.41, 5.18, 10.29], [4.71, 7.68, 11.28], [6.6, 6.0, 11.91], [6.67, 8.52, 13.1], [6.66, 5.89, 14.28], [4.82, 7.63, 14.93], [8.61, 5.07, 15.78], [6.69, 6.78, 16.7], [4.77, 8.47, 17.5], [8.59, 5.93, 18.36], [6.67, 7.63, 19.23], [6.67, 5.07, 20.04], [4.76, 6.76, 20.91], [6.66, 8.47, 21.78], [6.66, 5.9, 22.58], [4.76, 7.63, 23.47], [0.95, 1.7, 13.76]]}, "run_times": ["search for forms and paths on the learned potential PET-MAD, 23 runs (107 to 151 atoms): 2 to 4,912 s each on 8 vCPUs (AMD EPYC, Intel Xeon).", "search for forms and paths on the learned potential PET-MAD, 2 runs (149 to 151 atoms): 2,070 to 7,992 s each on 16 vCPUs (AMD EPYC).", "force constants on the learned potential PET-MAD, from which DFT's optimiser starts, 24 runs (149 to 151 atoms): 42 to 263 s each on 8 vCPUs (AMD EPYC, Intel Xeon).", "r²SCAN relaxations of forms, paths and saddles in the DFT code, 28 runs (149 to 151 atoms): 13 to 126 s each on one H100.", "r²SCAN single point, with a search for lower electronic states, in the DFT code, 32 runs (107 to 151 atoms): 34 to 81 s each on one H100.", "PBEsol stresses of the perfect crystal, for its lattice, in the DFT code (1 atoms): 6 s on 16 vCPUs (AMD EPYC).", "PBEsol single point, with a search for lower electronic states, in the DFT code, 12 runs (149 to 151 atoms): 27 to 33 s each on one H100.", "RPBE stresses of the perfect crystal, for its lattice, in the DFT code (1 atoms): 5 s on 16 vCPUs (AMD EPYC).", "RPBE single point, with a search for lower electronic states, in the DFT code, 12 runs (149 to 151 atoms): 27 to 38 s each on one H100.", "r²SCAN single point, with a search for lower electronic states, in the DFT code, 2 runs (108 to 150 atoms): 39 to 61 s each on one H200.", "PBEsol single point, with a search for lower electronic states, in the DFT code (150 atoms): 33 s on one H200.", "RPBE single point, with a search for lower electronic states, in the DFT code (150 atoms): 27 s on one H200.", "r²SCAN relaxations of forms, paths and saddles in the DFT code, 4 runs (107 to 108 atoms): 349 to 684 s each on 8 vCPUs (AMD EPYC 9755).", "PBEsol single point, with a search for lower electronic states, in the DFT code, 4 runs (107 to 108 atoms): 139 to 492 s each on 8 vCPUs (AMD EPYC, AMD EPYC 9755).", "RPBE single point, with a search for lower electronic states, in the DFT code, 4 runs (107 to 108 atoms): 259 to 496 s each on 8 vCPUs (AMD EPYC, AMD EPYC 9755)."]}